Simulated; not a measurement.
{"formula": "RbBr", "space_group": "Fm-3m", "property": "sound speeds, the Debye temperature, and rough estimates of the thermal conductivity", "method": {"name": "Christoffel's equation for sound, starting from the crystal as relaxed in vdW-DF3-opt2", "program": "VASP 6.6.1", "run_in": "vdW-DF3-opt2", "by_quantity": ["Debye temperature, longitudinal speed of sound, transverse speed of sound: vdW-DF3-opt2, from the elastic constants"], "in_general": "The elastic constants, from strained cells in the ground state's own method, give the speeds and the Debye temperature. Cahill's model gives the conductivity of a glass, and Slack's formula a rough one for the crystal, with no scattering calculated and the anharmonicity guessed from Poisson's ratio. In our test on 51 measured crystals, with r²SCAN's elastic constants, Slack's was typically off by a factor of 2.6, either way. The ground state's own program gives the stresses. Our own scripts fit the elastic constants to them, and apply the published formulas."}, "structure": {"cell": {"a": 6.834}, "sites": [["Rb", "4a", 0, 0, 0], ["Br", "4b", 0.5, 0.5, 0.5]], "relaxed_in": "vdW-DF3-opt2", "starting_structure": "a measured one from the Crystallography Open Database"}, "values": {"longitudinal_sound_speed_of_a_polycrystal_in_km/s": 2.71, "shear_sound_speed_of_a_polycrystal_in_km/s": 1.47, "Debye_mean_of_the_sound_speeds_in_km/s": 1.52, "highest_sound_speed_in_any_direction_in_km/s": 3.4, "lowest_sound_speed_in_any_direction_in_km/s": 1.03, "acoustic_impedance_of_a_polycrystal_in_MRayl": 9.3, "Debye_temperature_from_the_elastic_constants_in_K": 133, "least_lattice_thermal_conductivity_at_300_K_by_Cahill's_model_in_W/(m_K)": 0.27, "lattice_thermal_conductivity_at_300_K_by_Slack's_formula_in_W/(m_K)": 1.5}, "notes_on_the_results": {"notes": ["Sound, from the elastic constants by VASP's vdW-DF3-opt2: in a polycrystal 2.71 km/s lengthwise and 1.47 in shear, from a bulk modulus of 15.4 GPa, a shear modulus of 7.5 GPa and a density of 3.44 g/cm³. Its acoustic impedance is 9.3 MRayl.", "The three waves' speeds in km/s are 3.40, 1.03 and 1.03 along a. Over all directions they range from 1.03 to 3.40.", "Debye temperature: 133 K, from a mean speed of 1.52 km/s, which is over the single crystal's directions and weights the slowest waves most.", "Cahill's model gives 0.27 W/(m K) at 300 K for the conductivity that its lattice would have as a glass, which is roughly the least that it could have.", "Slack's formula gives 1.5 W/(m K) at 300 K, for 2 atoms in the primitive cell and a Grüneisen parameter of 1.72, which is only guessed from Poisson's ratio, 0.29. No scattering of phonons was calculated."]}, "run_times": {"this_calculation": ["The learned potential PET-OMat, finite-difference Hessian to precondition DFT's relaxation, 2 runs (2 atoms): 1 s each on 4 vCPUs (AMD EPYC).", "VASP, vdW-DF3-opt2 relaxation in a fixed cell for the elastic constants, 2 runs (2 atoms, 6×6×6 k-mesh, 1 step): 19 to 23 s each on 16 vCPUs.", "Together these used 11 vCPU-minutes."]}}